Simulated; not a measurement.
{"formula": "Ra2Os7O18", "space_group": "P-1", "property": "relaxed structure and formation energy", "method": {"name": "r²SCAN", "program": "our DFT code", "known_error": "On oxides and halides in our tests, it missed measured formation enthalpies by 0.07 eV per atom and volumes by 1% on average."}, "notes": ["A learned potential took the relaxation's first steps, and DFT finished it. No distortion of lower symmetry was looked for, except any that an order of spins or orbitals brings, so the crystal may be unstable against one.", "The values with spin–orbit coupling rest on a further run, with no atom moved and the spins started along c. All the others leave it out. In our tests on six compounds, our DFT code and VASP differed by 0.01 eV per atom on average in the coupling's effect on the formation energy.", "The hull is built from a list of measured and predicted phases of these elements, in the same method. Most of those were relaxed by a learned potential and then loosely by DFT, which in a few left the potential's cell as it was.", "In our tests the cohesive energies of 22 transition metals missed by 0.4 eV per atom on average, and a compound carries its elements' errors in proportion.", "The states at the Fermi level are averaged over about 0.1 eV.", "A label such as Os1 counts that element's sites, in the structure's order.", "The formation energy is relative to bcc Ra, hcp Os and O₂ molecules.", "Our list of phases has no other structure of this formula, so none was compared.", "Nearly all the compounds of Ra from which the hull is built are copies of like elements' compounds, so a missing competing phase is likelier than usual.", "Radium has no stable isotope, so this crystal is radioactive.", "Without a U, r²SCAN can turn an insulating oxide or halide with moments into a metal.", "The magnetic orders were compared without spin–orbit coupling, which is strong on Os, and can change which is lowest.", "r²SCAN can give a metal moments that are too large, or that the real one lacks, and can choose the wrong order."], "values": {"formation_energy_eV_per_atom": -1.448, "energy_above_hull_meV_per_atom": 0, "cohesive_energy_eV_per_atom": 5.56, "band_gap_eV": 0.0, "states_at_fermi_level_per_eV_per_atom": 0.31, "unenhanced_sommerfeld_coefficient_mJ_per_K2_per_mol_of_atoms": 0.73, "density_g_per_cm3": 10.23, "volume_Å3_per_atom": 12.46, "magnetic_order": "ferrimagnetic", "kind_of_order_is_decided_in_this_method": true, "net_moment_μB_per_formula_unit": 1.26, "formation_energy_with_spin_orbit_eV_per_atom": -1.461, "band_gap_with_spin_orbit_eV": 0.0, "states_at_fermi_level_with_spin_orbit_per_eV_per_atom": 0.34, "dimensions_of_bonding": 3, "is_polar": false, "nearest_neighbours_Å": {"Os–O": 1.8, "Ra–O": 2.76}, "neighbours": {"Ra": "12 O at 2.76 to 3.18 Å [distorted RaO₁₂ anticuboctahedron; 1 more O at 3.76 Å]", "Os1 and Os3": "6 O at 1.80 to 2.12 Å [OsO₆ octahedron, uneven bonds, angles 75 to 109°]", "Os2 and Os4": "6 O at 1.88 to 2.04 Å and 1 Os at 2.60 Å [OsO₆ octahedron, angles 79 to 100°]", "O1 and O9": "2 Os at 1.80 to 1.95 Å (129 to 145° apart) and 1 Ra at 2.96 to 3.18 Å", "O2 and O3": "2 Os at 1.92 to 1.96 Å (129 to 138° apart) and 2 Ra at 2.87 to 3.12 Å", "O4": "3 Os (2 at 2.00 and 1 at 2.12 Å)", "O5 and O8": "2 Os at 1.90 to 1.98 Å (103 to 109° apart) and 2 Ra at 2.76 to 3.00 Å", "O6 and O7": "3 Os at 2.00 to 2.04 Å and 1 Ra at 2.94 to 3.01 Å"}, "shortest_distances_of_other_pairs_Å": {"Ra–Os": 3.7}, "lowest_mixture_of_other_formulas": [{"formula": "RaOs2O6", "space_group": "Fd-3m", "share_of_atoms": 0.667, "formation_energy_eV_per_atom": -1.631, "structure_is_by_analogy": true}, {"formula": "OsO2", "space_group": "P4_2/mnm", "share_of_atoms": 0.333, "formation_energy_eV_per_atom": -1.048, "structure_is_from": "the Materials Project"}], "energy_above_that_mixture_meV_per_atom": -11}, "structure": {"cell": {"a": 6.851, "b": 7.318, "c": 7.476, "alpha": 94.99, "beta": 92.01, "gamma": 115.35}, "sites": [["Ra", "2i", 0.3109, 0.6825, 0.1227], ["Os", "1a", 0, 0, 0], ["Os", "2i", 0.1953, 0.3669, 0.6766], ["Os", "2i", 0.2093, 0.8557, 0.6813], ["Os", "2i", 0.3718, 0.282, 0.3983], ["O", "2i", 0.0751, 0.7656, 0.4577], ["O", "2i", 0.0873, 0.2541, 0.8996], ["O", "2i", 0.1142, 0.5846, 0.7601], ["O", "2i", 0.0895, 0.1488, 0.2489], ["O", "2i", 0.2617, 0.9762, 0.925], ["O", "2i", 0.2894, 0.1409, 0.6194], ["O", "2i", 0.331, 0.5349, 0.4734], ["O", "2i", 0.4834, 0.555, 0.7955], ["O", "2i", 0.5068, 0.9069, 0.6747]], "relaxed_in": "r²SCAN", "before_relaxation": {"source": "a guess, made by putting other elements into another crystal's structure, with its cell estimated from like compounds, by learned potentials and a fit to DFT's volumes", "space_group": "P-1", "cell": {"a": 6.838, "b": 7.21, "c": 7.653, "alpha": 93.12, "beta": 94.66, "gamma": 115.48}, "sites": [["Ra", "2i", 0.3183, 0.6888, 0.1256], ["Os", "1a", 0, 0, 0], ["Os", "2i", 0.1708, 0.3792, 0.6968], ["Os", "2i", 0.1947, 0.8755, 0.6861], ["Os", "2i", 0.3898, 0.277, 0.3855], ["O", "2i", 0.0767, 0.763, 0.4568], ["O", "2i", 0.0787, 0.2616, 0.912], ["O", "2i", 0.0954, 0.6001, 0.7737], ["O", "2i", 0.0981, 0.1332, 0.2495], ["O", "2i", 0.2747, 0.9991, 0.9313], ["O", "2i", 0.276, 0.1635, 0.6095], ["O", "2i", 0.3249, 0.5111, 0.4841], ["O", "2i", 0.4686, 0.5518, 0.8022], ["O", "2i", 0.4798, 0.9002, 0.6618]]}}, "notes_on_the_results": {"notes": ["Through its 12 O, Ra shares faces with 1 Ra and 3 Os, edges with 2 Ra and 5 Os, and corners with 7 Os. Through its 6 O, each Os shares faces with 0 to 2 Ra, edges with 1 to 2 Ra and 1 to 3 Os, and corners with 1 to 4 Ra and 4 to 6 Os (Os–O–Os 127 to 145°)."]}, "run_times": {"relaxation_and_ground_state": ["The learned potential PET-MAD, first guess at the structure, which DFT may not use (27 atoms): 12 s on 4 vCPUs (AMD EPYC).", "Our DFT code, r²SCAN single point, 66 runs: from 25 s (27 atoms, 60 k-points, light settings) to 17 min (54 atoms, 30 k-points, spin-polarised, light settings) on 16 vCPUs, summing to 5.4 h.", "Our DFT code, r²SCAN single point, 5 runs (54 atoms, spin-polarised, light settings): from 5.8 min to 13 min (both of those: 32 k-points) on 32 vCPUs (Intel Xeon), summing to 49 min.", "Our DFT code, r²SCAN relaxation, 7 runs: from 3.1 min (27 atoms, 120 k-points, 15 steps) to 53 min (54 atoms, 64 k-points, spin-polarised, 11 steps) on 16 vCPUs, summing to 3.2 h.", "Our DFT code, r²SCAN relaxation (27 atoms, 120 k-points, spin-polarised, 8 steps): 28 min on 32 vCPUs (Intel Xeon).", "Our DFT code, r²SCAN single point, with its SCF unconverged, 5 runs (54 atoms, spin-polarised, light settings): from 9.4 min (30 k-points) to 24 min (32 k-points) on 16 vCPUs (Intel Xeon), summing to 67 min.", "Our DFT code, r²SCAN relaxation, with its SCF unconverged (27 atoms, 120 k-points, spin-polarised, 6 steps): 31 min on 16 vCPUs (Intel Xeon).", "Our DFT code, r²SCAN single point with band energies (27 atoms, 320 k-points, bands at 409 k-points, spin-polarised): 16 min on 16 vCPUs (Intel Xeon).", "Our DFT code, r²SCAN single point with density of states (27 atoms, 60 k-points, 480-point k-mesh for the density of states, spin-polarised): 2.9 min on 16 vCPUs (Intel Xeon).", "Our DFT code, r²SCAN+SOC single point with density of states (27 atoms, 60 k-points, 480-point k-mesh for the density of states): 35 min on 16 vCPUs (Intel Xeon).", "Together these used 221 vCPU-hours."]}}